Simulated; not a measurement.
{"formula": "K2SmP2S7", "space_group": "C2", "property": "electric field gradients and quadrupole couplings", "method": {"name": "r²SCAN+rVV10", "program": "our DFT code", "known_error": "In our tests on 74 crystals, 83 quadrupole couplings of various elements lay typically 10% from the measured ones, and within 25% four times in five, though small ones can be far off."}, "notes": ["The gradients are for atoms at rest. Vzz is the tensor's principal value of largest size. A coupling is the size of eQVzz/h, for the isotope's tabulated quadrupole moment Q (Stone, IAEA, INDC(NDS)-0833, 2021). A site's number counts its element's sites in the structure's order.", "Any hyperfine field from the 4f moments of Sm is left out.", "The remaining notes are on the crystal's structure and ground state.", "Sm is calculated as trivalent, with its 4f electrons held in the core, so their moment and levels are left out. Its PAW file is pslibrary's, regenerated with an added f projector that was set by agreement with VASP.", "Sm's empty 4f level may really lie below the conduction band, and narrow the gap.", "The gap in r²SCAN+rVV10 is usually too narrow, unless a real 4f level lies inside it."], "caution": "Some of these results are doubtful; see the notes after them.", "values": {"sites": {"K1": {"Vzz_1e21_V_per_m2": 2.0, "asymmetry": 0.76, "Vzz_axis": "at 84° to its shortest bond (to S)", "isotope": "39K", "quadrupole_coupling_size_MHz": 2.92, "highest_NQR_line_MHz": 1.59}, "K2": {"Vzz_1e21_V_per_m2": 0.72, "asymmetry": 0.58, "Vzz_axis": "at 48° to its shortest bond (to S)", "isotope": "39K", "quadrupole_coupling_size_MHz": 1.06, "highest_NQR_line_MHz": 0.557}, "Sm": {"Vzz_1e21_V_per_m2": null}, "P1": {"Vzz_1e21_V_per_m2": 1.57, "asymmetry": 0.84}, "P2": {"Vzz_1e21_V_per_m2": 1.43, "asymmetry": 0.07}, "S1": {"Vzz_1e21_V_per_m2": 18.1, "asymmetry": 0.22, "isotope": "33S", "quadrupole_coupling_size_MHz": 30.4, "highest_NQR_line_MHz": 15.3}, "S2": {"Vzz_1e21_V_per_m2": 17.4, "asymmetry": 0.17, "isotope": "33S", "quadrupole_coupling_size_MHz": 29.2, "highest_NQR_line_MHz": 14.7}, "S3": {"Vzz_1e21_V_per_m2": 17.6, "asymmetry": 0.24, "isotope": "33S", "quadrupole_coupling_size_MHz": 29.6, "highest_NQR_line_MHz": 14.9}, "S4": {"Vzz_1e21_V_per_m2": 17.8, "asymmetry": 0.24, "isotope": "33S", "quadrupole_coupling_size_MHz": 29.8, "highest_NQR_line_MHz": 15.0}, "S5": {"Vzz_1e21_V_per_m2": 18.3, "asymmetry": 0.26, "isotope": "33S", "quadrupole_coupling_size_MHz": 30.8, "highest_NQR_line_MHz": 15.6}, "S6": {"Vzz_1e21_V_per_m2": 17.5, "asymmetry": 0.19, "isotope": "33S", "quadrupole_coupling_size_MHz": 29.4, "highest_NQR_line_MHz": 14.8}, "S7": {"Vzz_1e21_V_per_m2": 16.4, "asymmetry": 0.25, "isotope": "33S", "quadrupole_coupling_size_MHz": 27.6, "highest_NQR_line_MHz": 13.9}}}, "structure": {"cell": {"a": 22.51, "b": 6.695, "c": 8.484, "beta": 78.05}, "sites": [["K", "4c", 0.0263, 0, 0.2248], ["K", "4c", 0.1942, -0.0314, 0.637], ["Sm", "4c", 0.1558, 0.4847, 0.0482], ["P", "4c", 0.0304, 0.4971, 0.8796], ["P", "4c", 0.2004, 0.03, 0.226], ["S", "4c", 0.024, 0.4942, 0.279], ["S", "4c", 0.0819, 0.2483, 0.8832], ["S", "4c", 0.0821, 0.7446, 0.888], ["S", "4c", 0.2173, 0.4868, 0.7152], ["S", "4c", 0.1447, 0.7919, 0.2926], ["S", "4c", 0.1591, 0.276, 0.3401], ["S", "4c", 0.2166, 0.0917, 0.9824]], "relaxed_in": "r²SCAN+rVV10", "starting_structure": "a calculated one from the Materials Project"}, "ground_state": {"method": "r²SCAN+rVV10", "program": "our DFT code", "energy_above_hull_meV_per_atom": 0, "magnetic_order_without_4f_moments": "none"}, "notes_on_the_results": {"notes": ["In 10²¹ V/m², Vzz comes out as −9.54 (asymmetry 0.53) at Sm. That isn't given as a value, since the 4f electrons are frozen as a round shell, which leaves out their own gradient.", "Where the asymmetry is near 1, Vzz's sign and axis say little.", "The remaining notes are on the crystal's structure and ground state.", "The crystal's relaxation moved far from the starting structure."]}, "run_times": {"this_property": ["Our DFT code, r²SCAN+rVV10 single point with electric field gradients (24 atoms, 72 k-points): 31 s on 16 vCPUs (AMD EPYC)."]}}